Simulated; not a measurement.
{"formula": "YAs", "space_group": "Fm-3m", "property": "dilute substitutional solute", "of": {"solute": "Si"}, "method": {"name": "r²SCAN supercell, relaxed in a fixed cell and corrected for its strain", "program": "dft", "known_error": "In pure non-magnetic metals, plain r²SCAN missed 22 measured heats of solution by 0.13 eV on average and up to 0.5, 32 changes of volume by 0.6 Å³ and up to 3.8, with transition metals' the worst, and 18 bindings with a vacancy by 0.07 eV and up to 0.2, and all three heats at saturation were 0.3 to 0.7 eV too high; no compound was checked."}, "notes": ["One atom of Si took the place of one of As or Y in a supercell of 54 atoms that repeats every 12.4 Å, and the atoms were relaxed in the fixed cell. Each of two unlike sites was calculated."], "caution": "Some of these results are doubtful; see the notes after them.", "structure": {"cell": {"a": 5.825}, "sites": [["Y", "4a", 0, 0, 0], ["As", "4b", 0.5, 0.5, 0.5]], "relaxed_in": "r²SCAN", "starting_structure": "a measured one from the Crystallography Open Database"}, "values": {"replaces": "As", "heat_of_solution_from_its_element_eV": -0.95, "chemical_potential_of_the_replaced_atom_for_that_heat_from_its_element_eV": -3.63, "heat_of_solution_at_saturation_eV": 0.85, "change_of_volume_Å3_per_solute_atom": 0.4, "strongest_binding_with_a_neighbouring_vacancy_that_is_not_rare_at_that_chemical_potential_eV": 0.2, "that_vacancy_is_of": "As"}, "ground_state": {"method": "r²SCAN", "program": "dft", "energy_above_hull_meV_per_atom": 0, "magnetic_order": "none"}, "notes_on_the_results": {"notes": ["Its heat of solution on As is −0.95 eV, counted from Si (space group Fd-3m), so dissolving it gives off heat. That is for the growth of the host that favours the solute most, with a chemical potential, counted from the element at 0 K, of −3.63 eV for As, in equilibrium with elemental Y. The heat would be 2.30 eV on Y, in the growth that favours each. So those differences needn't be site preferences. The Si prefers the site of As to that of Y by 6.88 eV where the host is grown poorest in As, and the site of Y to that of As by 0.39 eV where it is poorest in Y. At saturation the heat on As is 0.85 eV, with chemical potentials, counted from the elements at 0 K, of −0.20 eV for Si and −2.03 eV for As, in equilibrium with solid YSi from the Materials Project. The higher the heat at saturation, the less dissolves.", "With the Si on As, relaxing moves the nearest atoms: 6 Y by 0.01 Å inwards. The Si stays on the site, and as nearest neighbours has 6 Y at 2.90 Å. By the cell's stress and the host's bulk modulus, each atom of Si would swell the crystal by 0.4 Å³, or 2% of a mean atom's volume. This state has no moments, and no run started with one on the solute.", "On Y the Si would change the volume by −6.8 Å³, and has 6 As at 2.82 Å.", "Its binding energy with a vacancy of As at 4.12 Å is 0.20 eV, so they attract. There the Si, which is on As, moves 0.03 Å towards the empty site. With other neighbours it is 0.15 eV for Y at 2.91 Å. Each is counted from the solute and the vacancy in cells of their own, with every cell corrected for its strain. A lone vacancy takes 0.00 eV on As and 6.87 eV on Y, in the growth for which the heat of solution is given. A kind that takes over 0.3 eV more than the cheapest is rare, and its binding doesn't count.", "A vacancy of As at 4.12 Å gains 0.20 eV beside the Si, and alone takes only 0.00 eV in the growth for which the heat of solution is given. So by these energies the Si would make its own vacancy, and dissolve more cheaply than the heat of solution says, which is for the lone atom.", "No site between the atoms was calculated. Each cell was relaxed again after the Si, or a lone vacancy's neighbour, had been pushed 0.3 Å off its place, so that no symmetry could hold it. That gained no more than 0.02 eV. A lower form may still have been missed. Zero-point motion and the entropy of vibrations are left out."]}, "run_times": {"this_property": ["Choice of a supercell: 3 s on 16 vCPUs (AMD EPYC).", "r²SCAN single point, 3 runs (2 atoms, 15×15×15 k-mesh): 6 s each on 4 vCPUs (AMD EPYC), summing to 18 s.", "r²SCAN single point, 7 runs (5×5×5 k-mesh): from 36 s to 3.9 min (both of those: 54 atoms) on 16 vCPUs (AMD EPYC), summing to 10 min.", "r²SCAN relaxation in a fixed cell, 19 runs (16 k-points): from 14 s (54 atoms, 3 steps) to 87 s (54 atoms, 6 steps) on 16 vCPUs (AMD EPYC), summing to 12 min.", "Together these used 5.9 vCPU-hours.", "Its runs, timed or not, include those on the perfect crystal, but not any shared ones behind its elements' energies and its competing phases."]}}